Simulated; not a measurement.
{"formula": "RbCaPuCl6", "space_group": "P-31c", "property": "electric field gradients and quadrupole couplings", "method": {"name": "r²SCAN+U (U = 1 eV on Pu)", "program": "dft", "known_error": "In our tests on 74 crystals, none a known magnet or with a U, 83 quadrupole couplings lay typically 10% from the measured ones, but small ones can be far off, and in four salts with nearly degenerate d orbitals Fe's Mössbauer splittings were mostly 1.6 to 3 times too large."}, "notes": ["The gradients are for atoms at rest. Vzz is the tensor's principal value of largest size. A coupling is the size of eQVzz/h, for the isotope's tabulated quadrupole moment Q (Stone, IAEA, INDC(NDS)-0833, 2021).", "Spin–orbit coupling is left out, which can move the gradients at and beside Pu. In our tests it moved some heavy elements' by next to nothing, and Bi's in Bi₂Se₃ by over half.", "The remaining notes are on the crystal's structure and ground state.", "With spin–orbit coupling a gap in r²SCAN+U is usually too narrow, so it needn't be nearer the real one than the gap without.", "r²SCAN+U can choose the wrong magnetic order, or give one to a crystal that really has none."], "caution": "Some of these results are doubtful; see the notes after them.", "values": {"sites": {"Rb": {"Vzz_1e21_V_per_m2": -0.45, "asymmetry": 0.57, "isotope": "87Rb", "quadrupole_coupling_size_MHz": 1.44, "highest_NQR_line_MHz": 0.758}, "Ca": {"Vzz_1e21_V_per_m2": 0.36, "asymmetry": 0.43, "isotope": "43Ca", "quadrupole_coupling_size_MHz": 0.358, "highest_NQR_line_MHz": 0.075}, "Pu": {"Vzz_1e21_V_per_m2": null}, "Cl": {"Vzz_1e21_V_per_m2": -3.32, "asymmetry": 0.82, "isotope": "35Cl", "quadrupole_coupling_size_MHz": 6.56, "highest_NQR_line_MHz": 3.63}}}, "structure": {"cell": {"a": 7.209, "c": 13.918}, "sites": [["Rb", "2b", 0, 0, 0], ["Ca", "2c", "1/3", "2/3", 0.25], ["Pu", "2d", "2/3", "1/3", 0.25], ["Cl", "12i", 0, 0.371, 0.6408]], "relaxed_in": "r²SCAN+U (U = 1 eV on Pu)", "starting_structure": "a calculated one from the Alexandria database"}, "ground_state": {"method": "r²SCAN+U", "program": "dft", "energy_above_hull_meV_per_atom": 19, "magnetic_order": "ferromagnetic", "kind_of_order_is_decided_in_this_method": false}, "notes_on_the_results": {"notes": ["In 10²¹ V/m², Vzz comes out as +10.1 (asymmetry 0.27) at Pu. That isn't given as a value, since the f shell may be partly filled, and this calculation can't be relied on for which of its orbitals are filled.", "By Löwdin's projections, Cl's p orbital along the axis of Vzz holds 1.87 electrons, and the two across it 1.82 each on average. These counts move charge from anions to cations, so they compare only between sites with like neighbours, and to about 0.03 electron. In our tests an imbalance of under 0.2 electron followed the gradient poorly.", "The gradients are those of the magnetic state, whose order, uneven filling of the orbitals or slight distortion can give a site a gradient or an asymmetry that the structure's symmetry forbids. Where it makes a site's atoms differ, the largest is given. Vzz runs from −3.32 to −2.82 at Cl. An NQR line leaves out the hyperfine field of that order, which would split it.", "Where the asymmetry is near 1, Vzz's sign and axis say little.", "The remaining notes are on the crystal's structure and ground state.", "The ground state's moments on plutonium are the spins alone, without the orbital moments that spin–orbit coupling brings. The real moments on plutonium, and their order, may be quite different, or they may vanish.", "The magnetic order is undecided, since the lowest states are too close to rank with confidence. The spins lie 7.2 Å or more apart and hardly couple, so they would be paramagnetic at all but the lowest temperatures.", "An order of the f orbitals strains the crystal by up to 0.3% and shifts atoms by up to 0.03 Å, which is averaged out in the structure that is given.", "The electrons with a U may settle in several states, and this is the lowest that a search found in this cell."]}, "run_times": {"this_property": ["r²SCAN+U single point with electric field gradients (18 atoms, 60 k-points, spin-polarised): 36 s on 16 vCPUs (AMD EPYC).", "r²SCAN+U single point (18 atoms, 60 k-points, spin-polarised): 90 s on 16 vCPUs (Intel Xeon).", "Together these used 34 vCPU-minutes."]}}